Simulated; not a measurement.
{"formula": "LaYO2Te", "space_group": "I4mm", "property": "band gap under pressure", "method": {"name": "r²SCAN, from cells of slightly less and more volume with the shape and atoms relaxed, at 0 K", "program": "dft", "known_error": "In our tests of r²SCAN on nine mostly stiff crystals without moments, the gap's dE/d ln V was on average 1.0 eV from the measured one and its dE/dP 7 meV per GPa, though a soft crystal's error per GPa can be many times that."}, "notes": ["The slopes leave out spin–orbit coupling, which can change them.", "The remaining notes are on the crystal's structure and ground state.", "The gap in r²SCAN is typically 20 to 30% too narrow, by our tests."], "caution": "Some of these results are doubtful; see the notes after them.", "structure": {"cell": {"a": 4.024, "c": 12.85}, "sites": [["La", "2a", 0, 0, 0], ["Y", "2a", 0, 0, 0.3224], ["O", "4b", 0, 0.5, 0.4023], ["Te", "2a", 0, 0, 0.6629]], "relaxed_in": "r²SCAN", "starting_structure": "a calculated one from the Alexandria database"}, "values": {"gap_slope_with_pressure_meV_per_GPa": 26.5, "gap_slope_with_log_volume_eV": -2.05, "least_direct_gap_slope_with_log_volume_eV": null, "hydrostatic_bulk_modulus_GPa": 77.3}, "ground_state": {"method": "r²SCAN", "program": "dft", "energy_above_hull_meV_per_atom": 21, "band_gap_eV": 2.02, "band_gap_with_spin_orbit_eV": 1.94, "magnetic_order": "none"}, "notes_on_the_results": {"notes": ["With 2% less and more volume (steps of 0.02 in ln V), and the shape and atoms relaxed, the pressure changes by +1.61 and −1.48 GPa, which is a bulk modulus of 77.3 GPa. Each 1% of volume changes a by 0.28% and c by 0.45%.", "The r²SCAN gap changes by +42 meV when squeezed and by −40 meV when stretched, so dE/d ln V is −2.05 eV and dE/dP is 26.5 meV per GPa.", "The least direct gap changes by +18 meV when squeezed and by −32 meV when stretched. Those make no single slope. The squeezed side alone gives a dE/d ln V of −0.90 eV and the stretched side −1.60, and neither counts as a result."]}, "run_times": {"this_property": ["r²SCAN relaxation in a fixed cell, 5 runs (5 atoms, 400 k-points): from 12 s (1 step) to 26 s (4 steps) on 4 vCPUs (AMD EPYC), summing to 94 s.", "r²SCAN single point with band energies, 3 runs (5 atoms, 100 k-points, bands at 40 k-points): 7 to 9 s each on 4 vCPUs (AMD EPYC), summing to 23 s.", "Together these used 7.8 vCPU-minutes."]}}